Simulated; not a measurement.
{"formula": "CaSn2P2", "space_group": "P6_3/mmc", "property": "orbital make-up of the electronic states", "method": {"name": "r²SCAN+rVV10, with Löwdin's projections of the states", "program": "our DFT code", "known_error": "In our tests on 61 crystals, our DFT code and VASP agreed within 0.05 eV on a centre and 1 point on a share nine times in ten, but another choice of orbitals often changes a share by 10 to 60% of itself, and typically moves a centre by 0.1 eV, or by 0.3 for an early metal's d and 0.7 for a metal's p."}, "notes": ["Our DFT code projects the states on free atoms' orbitals, made orthogonal by Löwdin's method, and our own script averages over energy, so counts and shares are approximate.", "A shell's centre is the mean energy of the middle 80% of its filled states, over all its element's atoms, and its marks are the means around their 10% and 90% points. Its count includes its share of the bonds, so a formally empty shell has one too.", "Energies are from the valence-band top, and states are counted down to −17 eV. A shell may have gaps between its marks, so its centre is a mean and needn't be a level. Weight in a distant band can pull a mark far out, and the centre too.", "The shares of the highest filled and the lowest empty state are means over any states that are degenerate with them. Those within 0.3 eV can differ, since a flatter band nearby can outweigh that state.", "The rest of the states lies in shells that aren't named, such as most elements' outer s, or in no orbital, as between the atoms. Most metals' empty p shells aren't projected on, so their neighbours' counts and shares take in part of that weight.", "The empty d shell of Ca is projected on for the shares, and not for the counts.", "The d shell of Ca is wide enough to take in part of the neighbours' states, so its weight in the filled states can be too high.", "These states are calculated without spin–orbit coupling, which would split Sn 5p."], "caution": "The crystal's structure or ground state is in some doubt; see the notes after the results.", "structure": {"cell": {"a": 3.918, "c": 21.569}, "sites": [["Ca", "2a", 0, 0, 0], ["Sn", "4f", "1/3", "2/3", 0.1502], ["P", "4f", "1/3", "2/3", 0.5846]], "relaxed_in": "r²SCAN+rVV10", "starting_structure": "a calculated one, made by putting other elements into a structure from the Materials Project or the Crystallography Open Database and relaxing it with the learned potential PET-OMat"}, "values": {"filled_shells": {"Sn 5s": {"electrons_per_atom": 1.7, "centre_eV": -6.39, "lower_mark_eV": -11.0, "upper_mark_eV": -1.5}, "Sn 5p": {"electrons_per_atom": 2.0, "centre_eV": null, "lower_mark_eV": null, "upper_mark_eV": -1.5}, "P 3p": {"electrons_per_atom": 4.1, "centre_eV": -3.29, "lower_mark_eV": -6.7, "upper_mark_eV": -1.5}}, "shares_within_0.3_eV_of_the_valence_band_top_percent": {"P 3p": 55, "Sn 5p": 20, "Sn 5s": 17, "Ca 3d": 4, "the rest": 4}, "shares_within_0.3_eV_of_the_conduction_band_bottom_percent": {"Sn 5p": 50, "P 3p": 19, "Sn 5s": 5, "Ca 3d": 2, "the rest": 24}, "shares_of_the_highest_filled_state_percent": {"P 3p": 59, "Sn 5p": 20, "Sn 5s": 18, "the rest": 4}, "shares_of_the_lowest_empty_state_percent": {"Sn 5p": 52, "P 3p": 15, "Sn 5s": 6, "Ca 3d": 1, "the rest": 26}}, "ground_state": {"method": "r²SCAN+rVV10", "program": "our DFT code", "energy_above_hull_meV_per_atom": 58, "magnetic_order": "none"}, "notes_on_the_results": {"notes": ["Part of Sn 5p lies far down, among the s bands, which pull its lower mark down to −10.4 eV, and can pull its centre too, which comes out at −3.71 eV, so neither is given as a value.", "The remaining notes are on the crystal's structure and ground state.", "The crystal lies 58 meV per atom above another structure of this formula, one from Alexandria in space group R-3m.", "At its size, the gap in r²SCAN+rVV10 is typically 20 to 40% too narrow, by our tests, and can be under half the real one."]}, "run_times": {"this_property": ["Our DFT code, r²SCAN+rVV10 single point with density of states, 2 runs (10 atoms, 243 k-points, 768-point k-mesh for the density of states): 12 to 16 s each on 16 vCPUs (AMD EPYC).", "Of these, the runs added for the analysis of the shells (methods run: r²SCAN+rVV10) used 3.2 vCPU-minutes.", "Of these, the runs added for the analysis of the band edges (methods run: r²SCAN+rVV10) used 4.3 vCPU-minutes.", "A calculation may also rest on runs that weren't added for it."]}}